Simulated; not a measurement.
{"formula": "MgHg2Se3", "space_group": "Imm2", "property": "effective masses", "method": {"name": "r²SCAN+rVV10 without spin–orbit coupling or phonons, as the bare bands' conductivity masses, averaged over each edge's carriers at 300 K", "program": "The DFT code and BoltzTraP2 26.3.1"}, "notes": ["A carrier's mass is the harmonic mean over directions.", "The distance to the next band is the least at one k-point, among the states within 0.1 eV of the edge.", "Spin–orbit coupling on its heavy atoms can change the masses markedly."], "caution": "Some of these results are doubtful; see the notes after them.", "values": {"electron_mass_mₑ": 0.075, "electron_masses_by_direction_mₑ": {"along a": 0.065, "along b": 0.079, "along c": 0.085}, "electron_density_of_states_mass_mₑ": 0.068, "effective_density_of_conduction_states_at_300_K_per_cm3": 4.5e+17, "conduction_bottom_at": "Γ", "distance_to_the_next_conduction_band_eV": 3.01, "hole_mass_mₑ": 0.6, "hole_masses_by_direction_mₑ": {"along a": 0.29, "along c": 0.93, "along b": 2.3}, "hole_density_of_states_mass_mₑ": 1.0, "effective_density_of_valence_states_at_300_K_per_cm3": 2.7e+19, "valence_top_at": "Γ", "distance_to_the_next_valence_band_eV": 0.0}, "structure": {"cell": {"a": 4.312, "b": 12.858, "c": 6.047}, "sites": [["Mg", "2a", 0, 0, 0], ["Hg", "4d", 0, 0.3346, 0.0052], ["Se", "2b", 0, 0.5, 0.271], ["Se", "4d", 0, 0.162, 0.2475]], "relaxed_in": "r²SCAN+rVV10", "starting_structure": "a calculated one from the Alexandria database"}, "ground_state": {"method": "r²SCAN+rVV10", "program": "dft", "energy_above_hull_meV_per_atom": 36, "magnetic_order": "none"}, "notes_on_the_results": {"notes": ["The gap of these bands, 0.49 eV, is well under HSE06's with spin–orbit coupling, 0.87, so a light band's mass is probably too light.", "The remaining notes are on the crystal's structure and ground state.", "In r²SCAN+rVV10, a gap as narrow as this crystal's is often half the real one, or less."], "on_the_method": {"known_error": "These bands' gap is far from HSE06's, which our tests don't cover, and a light band's mass can then be off by a factor of two or more."}}, "run_times": {"this_property": ["r²SCAN+rVV10 single point with band energies, 2 runs (6 atoms, 135 k-points): 23 s (bands at 1 k-point) and 31 s (bands at 65 k-points) on 4 vCPUs.", "r²SCAN+rVV10 single point with band energies, 5 runs (6 atoms, 135 k-points): from 16 s (bands at 253 k-points) to 26 s (bands at 320 k-points) on 16 vCPUs, summing to 1.7 min.", "BoltzTraP2, band interpolation and Boltzmann transport (6 atoms, 4 bands, 654 irreducible k-points): 29 s on 4 vCPUs (AMD EPYC).", "Together these used 33 vCPU-minutes."]}}